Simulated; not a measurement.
{"formula": "LaCuO2", "space_group": "R-3m", "property": "relaxed structure and ground state", "method": {"name": "MS2", "program": "VASP 6.6.1", "in_general": "The crystal is relaxed with density functional theory in VASP, a plane-wave PAW code, using MS2, a meta-GGA functional, with spin. DFT starts from a learned potential's guess (PET-MAD or PET-OMat) where that lies near the starting structure, and from the starting structure too where the guess goes far. A few collinear magnetic orders are tried wherever a moment survives, and the relaxation keeps the starting symmetry unless such an order lowers it. All this is at 0 K, for perfectly ordered crystals, without zero-point energy, spin–orbit coupling, a Hubbard U or long-range dispersion forces. VASP gives the energies, forces and stresses, and our own optimiser moves the atoms and the cell, with the stress corrected for the finite cutoff. In our tests, runs on one structure settled in states up to 0.17 eV per atom apart, and volumes were up to 8% too small."}, "structure": {"cell": {"a": 3.842, "c": 16.767}, "sites": [["La", "3a", 0, 0, 0], ["Cu", "3b", 0, 0, 0.5], ["O", "6c", 0, 0, 0.393]], "relaxed_in": "MS2", "starting_structure": "a measured one from the Crystallography Open Database", "before_relaxation": {"space_group": "R-3m", "cell": {"a": 3.83, "c": 17.1}, "sites": [["La", "3a", 0, 0, 0], ["Cu", "3b", 0, 0, 0.5], ["O", "6c", 0, 0, 0.392]]}}, "values": {"volume_Å3_per_atom": 17.86, "density_g_per_cm3": 5.45, "formation_energy_eV_per_atom": -2.319, "band_gap_eV": 2.55, "least_direct_gap_eV": 2.63, "magnetic_order": "none"}, "measured": ["Measured at an unlisted temperature: a = 3.830 Å and c = 17.100 Å (Haas and Kordes, Zeitschrift für Kristallographie 129, 259, 1969; COD 9008169). The relaxed volume is 1.3% smaller. In the measured cell, the relaxed fractional coordinates put every atom within 0.02 Å of its measured place."], "notes_on_the_results": {"notes": ["Relaxed LaCuO₂: space group R-3m, 4 atoms in the primitive cell, 17.86 Å³ per atom, 5.45 g/cm³", "Neighbours: La has 6 O at 2.43 Å. Cu has 2 O at 1.79 Å (180° apart). O has 1 Cu at 1.79 Å and 3 La at 2.43 Å. The shortest La–Cu distance is 3.57 Å, La–La 3.84 Å and Cu–Cu 3.84 Å.", "Formation energy: −2.319 eV per atom, from double hcp La (space group P6_3/mmc), fcc Cu (space group Fm-3m) and O₂ molecules.", "Magnetism: no moments survive from a start with parallel spins.", "Band gap (MS2): 2.55 eV, indirect, from a point near k = (0.32, 0.35, 0.5) to the zone-boundary point k = (0.5, 0, 0.5). The least direct gap is 2.63 eV, at the zone-boundary point k = (0.5, 0, 0.5). Here k is in the reciprocal axes of the conventional cell."]}, "run_times": {"this_calculation": ["VASP, MS2 single point, 2 runs (4 atoms): 85 s (108 k-points, spin-polarised, light settings) and 90 s (320 k-points) on 4 vCPUs (AMD EPYC).", "The learned potential PET-OMat, finite-difference Hessian to precondition DFT's relaxation (4 atoms): 5 s on 4 vCPUs (AMD EPYC).", "VASP, MS2 relaxation (4 atoms, 108 k-points, 3 steps): 3.0 min on 4 vCPUs (AMD EPYC).", "VASP, MS2 single point with band energies (4 atoms, 196 k-points, bands at 119 k-points): 3.5 min on 4 vCPUs (AMD EPYC).", "Together these used 38 vCPU-minutes."]}}